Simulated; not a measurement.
{"formula": "MgGa2SiAs4", "space_group": "I-42m", "property": "self-trapping of a carrier as a small polaron", "of": {"carrier": "hole"}, "method": {"name": "r²SCAN supercell at one k-point, searched from several distortions in PBEsol, with the carrier's self-interaction avoided by taking its energy from an orbital of the distorted, neutral cell and its forces from a run with a twentieth of it", "program": "VASP 6.6.1, with our DFT code for the permittivities", "known_error": "In 34 cases in oxides and halides, of which only three were free holes, it agreed with measurement on whether a carrier traps itself."}, "notes": ["A starting distortion around a single atom was calculated for As, and for no other element.", "The remaining notes are on the crystal's structure and ground state.", "The gap in r²SCAN is typically 20 to 30% too narrow, by our tests."], "structure": {"cell": {"a": 5.769, "c": 11.111}, "sites": [["Mg", "2a", 0, 0, 0], ["Ga", "4d", 0, 0.5, 0.25], ["Si", "2b", 0, 0, 0.5], ["As", "8i", 0.2341, 0.2341, 0.3751]], "relaxed_in": "r²SCAN", "starting_structure": "a calculated one from the Alexandria database"}, "values": {"trapping_energy_eV": 0.0}, "ground_state": {"method": "r²SCAN", "program": "our DFT code", "energy_above_hull_meV_per_atom": 14, "magnetic_order": "none"}, "notes_on_the_results": {"notes": ["The supercell has 48 atoms, and its images lie 10.7 Å apart. In that cell, at one mean-value k-point, away from Γ, VASP relaxed one starting distortion with PBEsol, in which it never bound the hole, and then that one with r²SCAN. In r²SCAN, at that k-point, the undistorted cell's highest filled orbital is 81% on As and 13% on Ga, counting only what lies within spheres about the atoms.", "No self-trapped hole was found. From the likeliest starting structure it spread too far to count as localised in both functionals, even when the forces that it exerts on the atoms were artificially increased. So the trapping energy is given as 0. A large polaron, wider than the cell, isn't ruled out."]}, "run_times": {"this_property": ["Our DFT code, r²SCAN single point (8 atoms, 75 k-points): 7 s on 4 vCPUs (AMD EPYC).", "Our DFT code, r²SCAN DFPT Γ-point phonons, permittivity and Born charges with their ground state (8 atoms, 147 k-points, 8×8×8 k-mesh for the density and further k-points of its own for the field's response): 46 s on 16 vCPUs (AMD EPYC).", "pydefect, finite-size charge corrections: 3 s on 4 vCPUs (AMD EPYC)."]}}